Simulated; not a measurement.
{"formula": "Tm2Pd2In", "space_group": "P4/mbm", "property": "plasma frequency and Fermi velocity", "method": {"name": "r²SCAN", "program": "Our DFT code and BoltzTraP2 26.3.1", "known_error": "In our tests on 28 metals, its plasma frequencies missed the measured ones by 13% in the median and were mostly too high, most of all in the magnets Fe and FeSn, at 1.7 and 2.6 times the measured."}, "notes": ["BoltzTraP2 interpolated the bands from 637 irreducible k-points. The sums over the Fermi surface are at 300 K, without spin–orbit coupling. The plasma frequency is Drude's, unscreened. All electrons are taken to have one mean free path λ, which isn't calculated. Correlations that make electrons heavier are left out.", "The remaining notes are on the crystal's structure and ground state.", "Tm is calculated as trivalent, with its 4f electrons held in the core, so their moment and levels are left out. Its PAW file is pslibrary's, regenerated with an added f projector that was set by agreement with VASP."], "caution": "The crystal's structure or ground state is in some doubt; see the notes after the results.", "values": {"plasma_frequency_eV": 3.71, "rms_fermi_velocity_1e5_m_per_s": 4.89, "resistivity_times_mean_free_path_1e-16_ohm_m2": 19.5, "lowest_plasma_frequency_eV": 3.26, "highest_plasma_frequency_eV": 4.47, "resistivity_times_mean_free_path_along_best_axis_1e-16_ohm_m2": 14.9, "resistivity_times_mean_free_path_along_worst_axis_1e-16_ohm_m2": 23.1}, "structure": {"cell": {"a": 7.638, "c": 3.597}, "sites": [["Tm", "4g", 0.1727, 0.6727, 0], ["Pd", "4h", 0.3715, 0.8715, 0.5], ["In", "2b", 0, 0, 0.5]], "relaxed_in": "r²SCAN", "starting_structure": "a calculated one from the Materials Project"}, "ground_state": {"method": "r²SCAN", "program": "our DFT code", "energy_above_hull_meV_per_atom": 0, "magnetic_order_without_4f_moments": "none"}, "notes_on_the_results": {"notes": ["The plasma frequency is 3.26 eV in the ab plane and 4.47 along c, with a root mean square of 3.71. On their own k-mesh, these sums have 0.46 states per eV and atom at the Fermi level.", "The resistivity times λ is 23.1 × 10⁻¹⁶ Ω m² in the ab plane and 14.9 along c, with a harmonic mean of 19.5.", "The remaining notes are on the crystal's structure and ground state.", "Learned potentials relaxed some other structures of this formula and put them higher, and DFT didn't calculate them, so one may still be lower."]}, "run_times": {"this_property": ["Our DFT code, r²SCAN single point with band energies (10 atoms, 275 k-points, bands at 48 k-points): 21 s on 4 vCPUs (AMD EPYC).", "Our DFT code, r²SCAN single point with band energies, 6 runs (10 atoms, 275 k-points): from 9 s (bands at 110 k-points) to 28 s (bands at 637 k-points) on 16 vCPUs (AMD EPYC), summing to 99 s.", "BoltzTraP2, band interpolation and Boltzmann transport, 4 runs (10 atoms, 8 bands): from 6 s (48 irreducible k-points) to 10 s (637 irreducible k-points) on 4 vCPUs (AMD EPYC), summing to 30 s.", "Together these used 30 vCPU-minutes."]}}